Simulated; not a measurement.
{"formula": "Ta2VSe4", "space_group": "C2/m", "property": "magnetic ground state among collinear orders", "method": {"name": "r²SCAN", "program": "dft", "known_error": "On metals of V to Ni other than oxides and halides in our tests, it told rightly whether a magnet has a net moment or is an antiferromagnet in 82 of 96, made strong magnets' net moments 14% too large on average, and gave moments to 13 of 22 that have no magnetic order. Its competing phases and elements may have used any of our builds. Put on one zero, their energies agreed within 0.13 meV per atom in nine of ten, but about one magnetic run in fifty ended in another state."}, "notes": ["The moments are spins alone, and a site's is that within a sphere whose radius is about 0.4 of its atom's shortest bond.", "The values with spin–orbit coupling rest on a further run, with no atom moved and the spins started along c. All the others leave it out.", "Plain r²SCAN's moments in the antiferromagnetic metals that we tested were about right where the measured ones are large, but 1 to 2 μB too high where those are about 2 μB or less. Plain r²SCAN also gives moments, small or large, to many metals that have no magnetic order.", "Without a U, r²SCAN can turn an insulating sulfide or selenide with moments into a metal, as r²SCAN did GaV₄S₈ in our tests, though most such metals had no gap in HSE06 either."], "caution": "Some of these results are doubtful; see the notes after them.", "values": {"magnetic_order": "antiferromagnetic", "kind_of_order_is_decided_in_this_method": true, "net_moment_μB_per_formula_unit": 0.0, "site_moments_μB": {"Ta": [0.05, -0.05], "V": [2.17, -2.17]}, "with_spin_orbit": {"sizes_of_spin_moments_μB": {"V": 2.18}}, "without_it_on_the_same_k_points": {"sizes_of_spin_moments_μB": {"V": 2.17}}, "list_of_orders": [{"order": "the ground state's order (spins opposed in all of the V–V pairs at 3.51 Å, none at 6.31 Å and half at 7.14 Å)", "energy_meV_per_magnetic_atom": -27}, {"order": "spins opposed in all of the V–V pairs at 3.51 Å, all at 6.31 Å and half at 7.14 Å", "energy_meV_per_magnetic_atom": -15.3}, {"order": "spins opposed in half of the V–V pairs at 3.51 Å, none at 6.31 Å and 3/4 at 7.14 Å", "energy_meV_per_magnetic_atom": -2.7}, {"order": "parallel spins", "energy_meV_per_magnetic_atom": 0}]}, "structure": {"cell": {"a": 13.854, "b": 3.515, "c": 6.298, "beta": 115.7}, "sites": [["Ta", "4i", 0.2559, 0, 0.3224], ["V", "2a", 0, 0, 0], ["Se", "4i", 0.1022, 0, 0.4499], ["Se", "4i", 0.3612, 0, 0.0208]], "relaxed_in": "r²SCAN", "starting_structure": "a calculated one from the Alexandria database"}, "ground_state": {"method": "r²SCAN", "program": "dft", "energy_above_hull_meV_per_atom": 36}, "notes_on_the_results": {"notes": ["By their coarse meshes of k-points, the list's energies can be several meV off.", "Spins are opposed in all of the V–V pairs at 3.52 Å. The spins form alternating (110) layers, 3.4 Å apart.", "This is the lowest state found from nine collinear starts. The list's distances and energies, per V, are from rougher runs with fewer k-points, on the structure relaxed from parallel spins. With the two compared states relaxed and with the full k-points, this state lies 29 meV per V below parallel spins. The list leaves out further states, from +3.3 up.", "In its magnetic order, a distortion shifts atoms by up to 0.02 Å, which is averaged out in the structure that is given."]}}